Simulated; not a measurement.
{"formula": "NaP4N7", "space_group": "Pmn2_1", "property": "relaxed structure and formation energy", "method": {"name": "r²SCAN", "program": "dft", "known_error": "On compounds other than oxides and halides in our tests, it missed measured formation enthalpies by 0.06 eV per atom and volumes by 1.6% on average. Its competing phases and elements may have used any of our builds. Put on one zero, their energies agreed within 0.13 meV per atom in nine of ten, but about one magnetic run in fifty ended in another state."}, "notes": ["A learned potential took the relaxation's first steps, and DFT finished it. No distortion of lower symmetry was looked for, except any that an order of spins or orbitals brings, so the crystal may be unstable against one.", "The hull is built from a list of measured and predicted phases of these elements, in the same method. Most of those were relaxed by a learned potential and then loosely by DFT, which in a few left the potential's cell as it was.", "A label such as P1 counts that element's sites, in the structure's order.", "The formation energy is relative to bcc Na, black P (measured enthalpies usually start from red P or else from white P, which lies higher) and N₂ molecules.", "The gap in r²SCAN is typically 20 to 30% too narrow, by our tests."], "caution": "Some of these results are doubtful; see the notes after them.", "values": {"formation_energy_eV_per_atom": -0.601, "energy_above_hull_meV_per_atom": 9, "cohesive_energy_eV_per_atom": 4.61, "band_gap_eV": 4.9, "gap_is_direct": false, "least_direct_gap_eV": 4.98, "density_g_per_cm3": 2.95, "volume_Å3_per_atom": 11.5, "magnetic_order": "none", "dimensions_of_bonding": 3, "is_polar": true, "nearest_neighbours_Å": {"P–N": 1.58, "Na–N": 2.42}, "neighbours": {"Na": "5 N (1 at 2.42, 2 at 2.63 and 2 at 2.77 Å) [2 more N at 3.18 Å]", "P1 and P2": "4 N at 1.58 to 1.74 Å", "N1 and N3": "2 P at 1.58 to 1.60 Å (129 to 132° apart) and 1 Na at 2.42 to 2.63 Å", "N2": "2 P at 1.58 and 1.60 Å (124° apart) and 1 Na at 2.77 Å", "N4": "3 P (1 at 1.70, 1 at 1.71 and 1 at 1.74 Å)"}, "lowest_mixture_of_other_formulas": [{"formula": "Na3P6N11", "space_group": "P4_132", "share_of_atoms": 0.556, "formation_energy_eV_per_atom": -0.702, "structure_is_from": "the Materials Project"}, {"formula": "P3N5", "space_group": "C2/c", "share_of_atoms": 0.444, "formation_energy_eV_per_atom": -0.421, "structure_is_from": "the Materials Project"}], "energy_above_that_mixture_meV_per_atom": -24}, "structure": {"cell": {"a": 12.086, "b": 4.92, "c": 4.641}, "sites": [["Na", "2a", 0, 0.1475, 0], ["P", "4b", 0.1181, 0.6708, 0.4323], ["P", "4b", 0.2484, 0.8214, 0.9059], ["N", "2a", 0, 0.7571, 0.3177], ["N", "4b", 0.1336, 0.7476, 0.765], ["N", "4b", 0.1453, 0.3606, 0.3548], ["N", "4b", 0.2163, 0.8724, 0.2614]], "relaxed_in": "r²SCAN", "before_relaxation": {"source": "a calculated one from the Alexandria database", "space_group": "Pmn2_1", "cell": {"a": 12.187, "b": 4.959, "c": 4.674}, "sites": [["Na", "2a", 0, 0.1437, 0], ["P", "4b", 0.1183, 0.6707, 0.4308], ["P", "4b", 0.2485, 0.8219, 0.9033], ["N", "2a", 0, 0.7544, 0.317], ["N", "4b", 0.1336, 0.7503, 0.7623], ["N", "4b", 0.1457, 0.3611, 0.354], ["N", "4b", 0.2155, 0.8732, 0.2586]]}}, "notes_on_the_results": {"notes": ["Through its 5 N, Na shares corners with 10 P. Through its 4 N, P1 shares corners with 3 Na and 5 P (P–N–P 120 to 132°). Through its 4 N, P2 shares corners with 2 Na and 6 P (P–N–P 117 to 132°).", "The crystal lies 9 meV per atom above another structure of this formula, one from the Materials Project in space group C2/c. That structure has a formation energy of −0.610 eV per atom and 11.0 Å³ per atom, and is listed with 24 atoms in its primitive cell. On its own mesh of k-points, that structure's gap is 4.8 eV in r²SCAN. The Materials Project or the COD lists a sample in that space group.", "No moments survive from a start with parallel spins.", "The band gap is indirect, from a point near k = (0, 0.5, 0.44) to a point near k = (0, 0.01, 0.38). The least direct gap lies at a point near k = (0.2, 0.02, 0.39). Here k is in the reciprocal axes of the conventional cell."]}, "run_times": {"relaxation_and_ground_state": ["The learned potential PET-MAD, first guess at the structure, which DFT may not use (24 atoms): 13 s on 4 vCPUs (AMD EPYC).", "r²SCAN single point, 2 runs (24 atoms): 34 s (32 k-points, spin-polarised) and 45 s (128 k-points) on 4 vCPUs (Intel Xeon).", "r²SCAN relaxation (24 atoms, 32 k-points, 6 steps): 9 s on 16 vCPUs (Intel Xeon).", "r²SCAN single point with band energies, 3 runs (24 atoms, 32 k-points): from 7 s (bands at 40 k-points) to 21 s (bands at 55 k-points) on 16 vCPUs, summing to 44 s.", "r²SCAN single point with band energies (24 atoms, 32 k-points, bands at 15 k-points): 26 s on 4 vCPUs (Intel Xeon).", "Together these used 22 vCPU-minutes."]}}